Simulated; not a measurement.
{"property": "how strain changes a hop's barrier", "host": "WC-type TaN", "formula": "TaN", "defect": "an interstitial B", "symbol": "B_i", "method": "Plane-wave PAW DFT, in a supercell of 96 sites with 5×5×4 k-points, Methfessel–Paxton smearing of 0.2 eV and the defect's own symmetry, at 0 K and without vibrations, dispersion or spin–orbit coupling. The starts are the lowest form and the highest saddle of the lowest path for long-range travel that a search with elastic bands had found in r²SCAN, without strain and with an older build. PBEsol relaxed the atoms to 0.005 eV/Å without strain, and to 0.01 at each strain of the series. The saddle, to twice those forces, came from a minimum-mode search on 2×2×2 k-points that tested its curvature and order once but not its ends, and was mostly followed by relaxations across that mode and our own Newton steps along it. r²SCAN and RPBE each moved the atoms again, without strain. Each method has its own lattice and elastic constants, and its cutoff's middle is 510 eV in PBEsol, 570 eV in r²SCAN and 510 eV in RPBE. Each relaxed cell was searched for lower electronic states of that symmetry. A strained one starts from the unstrained structure and magnetic order, so another form may come lower under strain. Dipoles come from the stress less the perfect supercell's, averaged over the defect's own symmetry.", "known_error": "This kind missed its check against measurements. The main methods missed five measured migration volumes, all small and four of them in metals, by 93% of their mean size on average, and one in its sign. PBEsol came within 15% on average of ten activation volumes of diffusion in Cu, Ag, Au and Al, but those are mostly the vacancy's formation. Five interstitials' anisotropies at rest in bcc metals came within 4% on average, though four were measured only as one range. No compound or saddle's anisotropy was checked. The k-mesh suits the barrier and the migration volume, in which its error mostly cancels, but is coarse for each state's own relaxation volume and dipole. ", "definitions": "Strain and stress are positive in tension. The conventional cell's a lies along x and its b in the plane of x and y, and tensors are listed as xx, yy, zz, yz, xz and xy. The elastic dipole is minus the formation energy's slope in the strain, with the atoms' chemical potentials fixed. The relaxation volume is that energy's slope in the pressure, where 1 Å³ is 6.24 meV/GPa. It's the crystal's change of volume at a fixed number of sites. An atom's listed neighbours are only its nearest, and may leave out bonds that are over about a tenth longer. The barrier is the saddle's energy over the lowest form's, which needn't lie beside it, and leaves out the defect's formation. The migration dipole is the saddle's less the mean over the lowest form's orientations, and a positive migration volume means that pressure raises the barrier. Under biaxial strain the crystal is a film on the named plane with a free face, and under uniaxial stress a bar along the named direction with free sides, both by linear elasticity. Slopes are for the printed orientation under each equivalent plane or direction. The series takes at each sign the one that lowers the energy most, as if the defect could turn, and does so for the form and the saddle separately, so it gives the easiest copy of this hop, which needn't be enough for long-range travel. The barrier's slopes hold only while a strain splits the lowest form's orientations by less than kT.", "notes": ["In this host the slopes under biaxial strain or uniaxial stress may depend on the k-mesh. In three of eight repeats on a finer k-mesh in non-cubic metals, a single defect's slope under biaxial strain or uniaxial stress moved by 12 to 17%, while its volume held.", "Another form lay within 0.15 eV of the lowest, and could fall below it under strain.", "Without strain, one such path runs only within one plane, or any equivalent one, and the search found none as low that spreads further."], "host_crystal": {"space_group": "P-6m2", "a_b_c_Å": {"PBEsol": [2.924, 2.924, 2.871], "r²SCAN": [2.936, 2.936, 2.885], "RPBE": [2.964, 2.964, 2.913]}, "volume_per_atom_Å3": {"PBEsol": 10.63, "r²SCAN": 10.77, "RPBE": 11.08}, "bulk_modulus_GPa": {"PBEsol": 359, "r²SCAN": 356, "RPBE": 319}, "elastic_constants_in_PBEsol_GPa": {"C11": 666, "C12": 216, "C13": 156, "C33": 852, "C44": 254, "C66": 225}}, "lowest_form": {"structure_in_PBEsol": {"point_group_within_0.04_Å": "m", "in_words": "One B has 1 N at 1.34 Å and 2 Ta at 2.07 Å, and lies 0.64 Å from a site of N, which in the perfect crystal has 6 neighbours at a mean 2.22 Å. One N has 1 B at 1.34 Å and 4 Ta at 2.06 to 2.12 Å, and lies 0.78 Å from a site of N, which in the perfect crystal has 6 neighbours at a mean 2.22 Å.", "nearest_atoms_Å": ["N 0.22 0.63 0.00", "B -0.22 -0.63 0.00", "Ta 1.68 0.74 -1.46", "Ta 1.68 0.74 1.46", "Ta 0.21 -2.00 -1.49", "Ta 0.21 -2.00 1.49", "Ta -1.30 0.76 -1.47", "Ta -1.30 0.76 1.47"]}, "Bader_charges_and_volumes_in_PBEsol": "B +0.18 e and 6.4 Å³; N -1.96 e and 8.7 Å³; the perfect host's N -1.57 e and 9.6 Å³; the perfect host's Ta +1.57 e and 11.6 Å³", "elastic_dipole_eV": {"PBEsol": [16.7, 35.8, 15.2, 0.0, 0.0, -1.5], "r²SCAN": [16.7, 37.4, 15.8, 0.0, 0.0, -1.3], "RPBE": [16.1, 34.7, 14.5, 0.0, 0.0, -1.0]}, "relaxation_volume_Å3": {"PBEsol": 10.3, "r²SCAN": 10.7, "RPBE": 11.1}}, "saddle": {"structure_in_PBEsol": {"point_group_within_0.04_Å": "m", "in_words": "One B lies between the sites, with 1 N at 1.50 Å, 1 N at 1.85 Å and 4 Ta at 2.16 to 2.23 Å. The host's other largest moves are N by 0.36 Å.", "nearest_atoms_Å": ["B 0.00 0.00 0.00", "N -1.11 1.02 0.00", "N 1.71 0.71 0.00", "Ta -1.16 -1.13 -1.43", "Ta -1.16 -1.13 1.43", "Ta 0.30 1.63 -1.49", "Ta 0.30 1.63 1.49"]}, "Bader_charges_and_volumes_in_PBEsol": "B -0.01 e and 6.1 Å³", "elastic_dipole_eV": {"PBEsol": [5.6, 33.9, 12.1, 0.0, 0.0, 0.5], "r²SCAN": [4.6, 34.1, 12.6, 0.0, 0.0, -0.6], "RPBE": [4.5, 31.9, 11.7, 0.0, 0.0, -0.3]}, "relaxation_volume_Å3": {"PBEsol": 7.8, "r²SCAN": 7.8, "RPBE": 8.2}}, "hop": {"largest_moves_between_its_ends": "B by (1.5, -0.4, 0.0) Å and N by (0.1, -0.9, 0.0) Å", "barrier_eV": {"PBEsol": 0.36, "r²SCAN": 0.54, "RPBE": 0.54}, "migration_dipole_eV": {"PBEsol": [-20.6, 7.7, -3.1, 0.0, 0.0, 0.5], "r²SCAN": [-22.5, 7.0, -3.2, 0.0, 0.0, -0.6], "RPBE": [-20.9, 6.5, -2.8, 0.0, 0.0, -0.3]}, "migration_volume_Å3": {"PBEsol": -2.5, "r²SCAN": -2.9, "RPBE": -3.0}, "slopes_of_the_barrier": {"meV_per_%_of_biaxial_strain": {"(0 0 1)": {"PBEsol": 119, "r²SCAN": 144, "RPBE": 134}}, "meV_per_%_of_strain_under_uniaxial_stress": {"[1 0 0]": {"PBEsol": 225, "r²SCAN": 241, "RPBE": 224}, "[1 1 0]": {"PBEsol": -55, "r²SCAN": -38, "RPBE": -38}, "[0 1 0]": {"PBEsol": -44, "r²SCAN": -51, "RPBE": -44}}}, "classical_rates_with_an_assumed_prefactor_of_1e13_per_s": {"at_400_°C": {"log10_of_hops_per_s": {"PBEsol": 10.3, "r²SCAN": 9.0, "RPBE": 8.9}, "factor_at_1_GPa_of_pressure": {"PBEsol": 1.3, "r²SCAN": 1.4, "RPBE": 1.4}, "range_of_the_methods_in_decades": 1.4}}}, "agreement_of_the_methods": "Each of the defect's volumes and slopes has 3 methods. Of the 7 that aren't close to zero, they agree on every sign, and their range is a median 13% of the largest size.", "series_in_PBEsol": {"hydrostatic_pressure": {"volume_change_%": [-1.5, 0.0, 1.5], "pressure_GPa": [5.57, 0.0, -5.19], "lowest_form": {"mean_distance_from_B_to_its_1_nearest_N_Å": [1.336, 1.336, 1.337]}, "saddle": {"mean_distance_from_B_to_its_1_nearest_N_Å": [1.49, 1.504, 1.516]}, "barrier_eV": [0.276, 0.356, 0.44]}, "biaxial_strain_on_(0 0 1)": {"strain_%": [-2.0, -1.0, 0.0, 1.0, 2.0], "stress_GPa": [-17.87, -8.59, 0.0, 7.93, 15.24], "volume_change_per_unit_strain": 1.63, "lowest_form": {"mean_distance_from_B_to_its_1_nearest_N_Å": [1.329, 1.332, 1.336, 1.342, 1.347]}, "saddle": {"mean_distance_from_B_to_its_1_nearest_N_Å": [1.457, 1.48, 1.504, 1.526, 1.55]}, "barrier_eV": [0.142, 0.244, 0.356, 0.48, 0.614]}, "uniaxial_stress_along_[1 0 0]_unless_another_is_named": {"strain_%": [-1.0, 0.0, 1.0], "stress_GPa": [-6.01, 0.0, 5.63], "volume_change_per_unit_strain": 0.58, "lowest_form": {"direction": ["[1 0 0]", null, "[0 1 0]"], "mean_distance_from_B_to_its_1_nearest_N_Å": [1.342, 1.336, 1.346]}, "saddle": {"direction": ["[1 0 0]", null, "[1 1 0]"], "mean_distance_from_B_to_its_1_nearest_N_Å": [1.501, 1.504, 1.51]}, "barrier_eV": [0.255, 0.356, 0.389]}}, "run_times": ["PBEsol relaxation and search for lower states of the perfect supercell, in the DFT code (96 atoms): 102 s on 32 vCPUs (AMD EPYC).", "PBEsol relaxation and search for lower states, in the DFT code (97 atoms): 542 s on 32 vCPUs (Intel Xeon).", "PBEsol relaxations and searches for lower states under strain of the perfect supercell, in the DFT code, 5 runs (96 atoms): 244 to 981 s each on 32 vCPUs (AMD EPYC, Intel Xeon).", "PBEsol relaxations and searches for lower states under strain, in the DFT code, 3 runs (97 atoms): 835 to 1,970 s each on 32 vCPUs (AMD EPYC, Intel Xeon).", "PBEsol saddle search, in the DFT code (97 atoms): 607 s on 32 vCPUs (Intel Xeon).", "PBEsol saddle search and search for lower states, in the DFT code (97 atoms): 3,290 s on 32 vCPUs (AMD EPYC).", "PBEsol saddle searches and searches for lower states under strain, in the DFT code, 3 runs (97 atoms): 1,159 to 2,026 s each on 32 vCPUs (AMD EPYC, Intel Xeon).", "r²SCAN relaxation and search for lower states of the perfect supercell, in the DFT code (96 atoms): 177 s on 32 vCPUs (AMD EPYC).", "r²SCAN relaxation and search for lower states, in the DFT code (97 atoms): 561 s on 32 vCPUs (AMD EPYC).", "r²SCAN saddle search and search for lower states, in the DFT code (97 atoms): 1,465 s on 32 vCPUs (Intel Xeon).", "RPBE relaxation and search for lower states of the perfect supercell, in the DFT code (96 atoms): 99 s on 32 vCPUs (AMD EPYC).", "RPBE relaxation and search for lower states, in the DFT code (97 atoms): 521 s on 32 vCPUs (AMD EPYC).", "RPBE saddle search and search for lower states, in the DFT code (97 atoms): 903 s on 32 vCPUs (Intel Xeon)."]}